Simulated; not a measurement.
{"film": "Mo2N", "face": "β-Mo₂N(001)", "precursor": "MoH2Cp2", "co_reactants": ["N2H4"], "abbreviations": {"CpH": "cyclopentadiene, C5H6", "Cp": "cyclopentadienyl, C5H5"}, "about": "A calculated cycle of thermal atomic layer deposition (ALD), in growth on one face of the film itself, so it says nothing of nucleation on another material. Its values are calculated, and use a measurement only where they say so. The precursor and the process may never have been tried, and volatility wasn't calculated. * marks an adsorbed species, (g) a gas and (s) a solid. Formulas show which atoms are joined, and no multiple bonds.", "caveat": "In rev-vdW-DF2's tests of this slab with Cl, CO and an adatom, a finer k-mesh than the energies' moved an energy of adsorption by up to 0.03 eV (1.3%), a wider cell (where the site was the same) by 0.01 eV (0.4%), and more held layers by 0.01 eV (0.6%), where the percentages are of those energies' mean size. In rev-vdW-DF2 3.5% of the bulk crystal's phonon modes are imaginary, down to 125i cm⁻¹, so it may distort, though this slab didn't. By that functional's static energies this ending would take up more N wherever the film is stable, so a lone fragment here binds to a face that would probably be partly covered. Vibrations are taken on a rigid slab, so by the reduced mass the stretch of a bond to one of its N, other than H's, can be a quarter or more too low. The film is taken to be this form of the crystal, though it may grow in another, or be amorphous.", "series": ["Thermal ALD on β-Mo₂N(001) with N2H4, in which the metal's precursor changes", "Thermal ALD on β-Mo₂N(001) from MoH2Cp2, in which the co-reactant changes", "Thermal ALD from MoH2Cp2 and N2H4, in which the film or its face changes"], "conditions": "MoH2Cp2 at 10 Pa for 2 s, then N2H4 at 100 Pa for 10 s, each followed by 5 s in vacuum.", "method": {"slab": "The slab was cut from the crystal at rev-vdW-DF2's lattice (a = 4.244, c = 7.987 Å), and is 10.3 Å thick, with its lowest 67% of atoms held and Mo and N outermost. In rev-vdW-DF2 it had the lowest surface energy of 12 endings with the film's own formula, of 8 low-index faces that aren't polar, each in its smallest cell.", "dft": "Plane-wave PAW DFT in our DFT code. Each adsorbed fragment and each step was calculated alone on a slab about 11 to 14 Å wide. Learned potentials proposed poses and paths, and rev-vdW-DF2 gave the structures and the adsorbates' harmonic vibrations. r²SCAN+rVV10, optB88-vdW and RPBE are single points on those. optB88-vdW is close kin to rev-vdW-DF2, so their agreement shows little. RPBE has no dispersion, and can leave a molecule unbound on those structures, which acts as a false barrier to its landing, so its kinetics means little for bulky precursors.", "network": "The steps were listed by rule: the loss of each ligand, the scissions of small fragments, chosen transfers of H and of ligands, and the ways to volatile products. A step outside that list may be faster. A metal complex or silane that any of our cycles doses is taken only in the pose in which it lands, even where a step makes it on the face. Some have a form that is lower by 0.2 to about 2 eV, so such a step can be far too slow. A larger ligand breaks down only by the one or two routes that a rough search with the learned potential PET-MAD found easiest, and takes H in one order. That choice matters: for one Ru precursor, adding other cycles' carbon fragments cut the growth 7 to 600 times, and the precursor's own deposition thousands of times. On a nitride the metal can also take one NH3, or a fragment of it, which may have fewer H as ligands leave. It keeps that while its other ligands leave in one assumed order. The metal and its N then join a nitride as at a kink, bare or with one adsorbed O, or in the further run with one halogen, and nitrides can grow in every run. No N bridges two adsorbed metal atoms, and the slab's own N can be bonded to, but leaves only by way of the solid. An amine or a hydrazine gives the metal N only by breaking on the face. For crowding, species with only N, H and the metal count as a co-reactant's, whichever reactant brought their N.", "rates": "Harmonic transition-state theory, on the adsorbates' own modes less a saddle's lowest, with those under 50 cm⁻¹ raised to that, and ideal gases with their full entropy. There's no tunnelling, and equivalent paths count once. Diffusion and a molecule's landing in its adsorbed state are assumed to have no barrier. An atom joins or leaves a solid, with no barrier, as a bare adatom. On a flat face a lone one usually lies well above the solid, so the last ligand may leave more easily at a real step or island. A metal atom can also do so with one of the face's O, as at a kink, and in a further run with one halogen. Either can give etching, which may or may not be real. Where DFT's layers of a compound film's own elements, or of Al or Zn, gather into islands, atoms also pass straight between those and the solids, which can speed etching as well as growth, though a step's values are a lone adatom's. Other atoms first have to leave theirs.", "simulation": "Our own mean-field rate equations, with 15 sites a nm² and nothing fitted to measurements, ran from the clean face for up to 100 cycles. Residues can go on building up for thousands, so even a growth that isn't marked as still changing may later fall, or stop. By-products never return, one with a metal, Si or B but no C or H leaves no faster than its vapour pressure in that functional allows (where it isn't also a reactant, and the calculated solids and 100 Pa of O2 can make it up; RPBE's is often many powers of ten above the others', and can give false etching), and the face keeps its structure. In a cycle, residues stay on top and block the face, and a solid that their chemical potentials favour is only noted. The precursor was also run by itself, on the steps that all its cycles on this face share, and once more with its metal's carbides, nitrides, oxides and phosphides free to grow and one atomic layer of the film within reach. Any carbon of its own can also become graphite, with no barrier, in a third such run, and in no other. In those three its own O, and its N except on a nitride, are crowded as its other fragments are. No other solid has a surface of its own, so the model can miss the growth of an oxide that ends a real window. The cycles ended sooner only where they repeated exactly, or were very slow to integrate. Any others are marked as still changing if their deposit varied by over 5% plus 0.005 atoms a nm² in the last 30, unless they swing. A swing's mean can depend on the time steps. The metal and each calculated compound of the film's two elements can grow, with no barrier to nucleation or to mixing, though a bare metal atom reaches a compound only through its pure solid, and one atomic layer of the earlier film can react in each cycle, or in the whole of a reactant's run by itself. Many windows rest on that depth. Bare foreign adatoms that are under 1e-20 a site name no solid, unless the face also holds islands of them, or bare carbon chains.", "crowding": "A fragment's binding weakens as in DFT's layers of it, or of one with the same two or more atoms other than H, and steeply beyond the densest, which a small cell can make too sharp for a large ligand. Any other, and NH3, is raised by the layer's spreading pressure times its van der Waals footprint, and if it's volatile by at most its binding. Any attraction in DFT's layers is left out, unless single atoms gather into islands. A gas with a calculated vapour pressure counts as volatile above 1e-4 Pa, a sharp switch that can itself start or stop the growth. Only this cycle's own layers lend their curves, so another cycle on this face may crowd the same fragment differently. A molecule that may lie on top of the layer takes almost no room, so one that evaporates slowly can pile up past a layer. A metal complex's saddle is raised as its reactants are, and any other by the mean of its two sides. There are no hydrogen bonds between unlike species, so NH3 and H2O are hindered too much. In 5678 of our rev-vdW-DF2 calculations of a fragment or a saddle in a layer of another, made after this rule was chosen, the mean rise was 0.52 eV, and 0.80 eV by this rule, whose mean error was 0.50 eV (77% of the rises' mean size). 40% of those layers were of O, CO, Cl or F, and 75% on pure metals. A full layer can jam, since a step's products need their whole size in it, which can give a false lack of growth. Growth can be very sensitive to those sizes: making one residue 7% smaller cut one cycle's a hundredfold, and giving fragments that differ only in H their own sizes, in place of one, moved some onsets by over 200 K, in several functionals alike. The model also assumes that H crowds only H, that bare metal atoms crowd only each other, that a co-reactant's own O, N, halogen, Si, B, Al or Zn species crowd only each other (but for O beside a halide or oxide precursor), and that all the rest crowd each other. In DFT's layers those groups do crowd each other. The assumption stands in for a real layer's defects and for reactions on top of it, so the groups' amounts can add up to more than a real face holds. One further run has a single group. Where a layer was calculated in two cells, and its lone fragment binds more strongly in the wider one than in the narrower, that gain is left out, as is any smaller repulsion."}, "checks_against_measurements": ["This model missed our pass mark against published processes (70% of each outcome right, and temperatures within 50 K, better than guessing their median and 75% in order). So did an earlier version, whose cases guided its changes. It ran at its own doses, on flat faces, and is fitted to no case, but wasn't built blind to any. Growth counted, self-limited or not, at any temperature that the paper tried, unless one foreign solid stayed favoured. The figures are rev-vdW-DF2's. Its new cases are too few for a pass. Of 6 processes that grew the metal, it grew it in 3, but all of those are just old cases with one more dose. In 6 that grew an oxide or a nitride, it grew no metal, but nothing else either. For 7 precursors, its temperatures of decomposition were a mean 219 K from the published ones (42% of the absolute temperature; +162 K with its sign), or 120 K (23%; +40 K) if their carbon can become graphite, against 85 K for guessing their median. Many of the published ones are only upper bounds, and one is disputed. On the old cases, which are no test of the changes, it grew the metal in 19 of the 24 that did (RPBE in 4, and rev-vdW-DF2 in 2 if every adsorbate crowds every other), and wrongly in 3 of the 11 that didn't. It was off by 78 K (16%; +58 K) in 18 lowest reported temperatures of growth, against 47 K for guessing, and by 267 K (50%; +255 K) in 8 of decomposition, or 126 K (24%; +37 K) with graphite, against 86 K. Temperatures outside 50 to 650 °C count as those ends, and without graphite 9 of the 15 precursors didn't decompose below 650 °C. Most of the processes that grew the metal burn the ligands of Ru, Rh or Ir, and none confirms the model's growth from a chloride, or of a silicide or an aluminide.", "The model also missed our pass mark on published processes for Co, Cu, Ni, Pt, W and four nitrides, with no silicide or aluminide among them. They were listed beforehand, but the model was then changed after runs on closely related cycles, and a few weren't calculated. In rev-vdW-DF2 it grew the metal in 13 of 15 that did (7 if every adsorbate crowds every other, and 4 in RPBE), though two of those were only a Cu precursor's own decomposition. The count stayed at 13 until more of nitrogen's steps were added, which made it 14, but that came after these results had been seen, so the gain is no test. It grew the metal in just 2 of 12 more that had been set aside as poorer tests. It grew a conducting nitride in 2 of 10 that did, and only from 450 °C. Of 28 that gave an oxide, another nitride or nothing, it wrongly grew the conductor in 11 (4 with that crowding), and nothing in 14. With O₂ or O₃ as the only co-reactant, all 12 processes of Co, Cu, Ni and W really gave oxides, but it gave the metal in 7. It was off by a mean 122 K (23% of the absolute temperature; +89 K with its sign) in 11 lowest reported temperatures of growth, most of all on the nitrides, against 79 K for guessing their median. In 11 temperatures of decomposition, many only bounds and none on Cu or Ni, it was off by 264 K (51%; +264 K), or 135 K (26%; +84 K) with graphite, against 66 K. Those figures count as 650 °C the 2 that didn't grow below that, and the 7 that didn't decompose (1 with graphite).", "Against the tabulated enthalpies of 26 whole reactions of 12 precursors (halides, carbonyls and RuO₄), for each molecule of precursor, the mean absolute error was 1.57 eV (47% of the mean size) in rev-vdW-DF2, 1.59 (47%) in r²SCAN+rVV10, 1.94 (57%) in optB88-vdW and 1.76 (52%) in RPBE. Every one was too far uphill in every method, so the methods' spread doesn't show this error. VASP repeated three of them in all but RPBE, and was a further 0.05 to 0.36 eV uphill (2% to 13% of the error). In rev-vdW-DF2, 93 differences between them of over 0.3 eV (5.1 on average) were 15% off, and 95% had the right sign. So rev-vdW-DF2 missed our pass mark (0.5 eV and 15%). For 3 that burn two precursors' ligands, the mean absolute error was 5.53 eV (8.9% of the mean size) in rev-vdW-DF2, 4.46 (7.1%) in r²SCAN+rVV10, 5.67 (9.1%) in optB88-vdW and 4.88 (7.8%) in RPBE. So rev-vdW-DF2 missed our pass mark (the same).", "Against 15 barriers of small molecules on Ru, Rh, Ir and NiAl, derived from measurements (three are those of functionals that match molecular beams, one of them RPBE), the mean absolute error was 0.41 eV (46% of the mean size) in rev-vdW-DF2, 0.50 (55%) in r²SCAN+rVV10, 0.35 (39%) in optB88-vdW and 0.16 (18%) in RPBE. On average rev-vdW-DF2 put the 7 from the gas 0.56 eV (77%) too low, the 5 splittings on the surface 0.29 eV (31%) too low and the 3 recombinations 0.28 eV (22%) too high. In rev-vdW-DF2, 29 differences between them of over 0.2 eV (0.87 on average) were 58% off, and 86% had the right sign. So rev-vdW-DF2 missed our pass mark (0.2 eV and 25%, with differences under 50% off and 85% right in sign). RPBE met it. Trends between faces are barely tested. No measured case had a halogen, a precursor or a large ligand, or was on Mo or a silicide.", "Against 9 binding energies of H, O and small molecules on Ru, Rh and Ir, derived from measurements, the mean absolute error was 0.33 eV (29% of the mean size) in rev-vdW-DF2, 0.49 (43%) in r²SCAN+rVV10, 0.33 (29%) in optB88-vdW and 0.29 (25%) in RPBE. In rev-vdW-DF2, all of them were too strong. RPBE's error is mostly that of NH₃ and two alkanes, which it binds too weakly or not at all. In rev-vdW-DF2, 7 differences between them of over 0.2 eV (0.61 on average) were 25% off, and 100% had the right sign. So rev-vdW-DF2 missed our pass mark (0.2 eV and 25%, with differences under 50% off and 85% right in sign). Trends between faces are barely tested. No measured case had a halogen, a precursor or a large ligand, or was on Mo or a compound."], "this_network": {"fragments": 75, "steps": {"with a saddle": 119, "with no saddle on their lowest proposed path": 4, "with an estimated top": 7}, "layers": 14}, "how_steps_are_given": "Each functional's list is the reaction energy and the barrier (electronic, in eV), and log10 of the rate constant per second at 200, 300 and 400 °C. All are for the bare face, and count from reactants that lie apart, so crowding changes them. A rate is the constant times each reactant's coverage, and a landing's is for one site at its dose's pressure. The bonds and the prefactor are rev-vdW-DF2's, and the prefactor goes with the electronic barrier at 300 °C. The lists of fastest steps rank only scissions, chosen transfers and desorption, and not additions or most other reverse steps, which may be faster.", "cycle": {"simulation": "rev-vdW-DF2's at 575 °C", "outcome": "self-limited growth, off the film's composition, with solid C favoured", "its last cycle's balance for each Mo atom, to two figures, without traces but with side reactions, which an endless supply of gas can make huge": "MoH2Cp2(g) + 5200 N2H4(g) → 0.98 MoN(s) + 2 C2H2(g) + 0.35 NHNH(g) + 5.9 HCN(g) + 10000 H2(g) + 5200 N2(g) + 4.5 NH3(g)", "route": "One closed route along that cycle's net flows, for one unit of MoN. Others run beside it, so its net reaction needn't be the balance.", "net": {"reaction": "MoH2Cp2(g) + 7/2 N2H4(g) → MoN(s) + 2 C2H2(g) + 6 HCN(g) + 8 H2(g)", "electronic energy, and free energy at 200, 300 and 400 °C with each gas at 1 bar, in eV": {"rev-vdW-DF2": [9.54, -0.47, -2.11, -3.77], "r²SCAN+rVV10": [10.81, 0.79, -0.84, -2.51], "optB88-vdW": [8.7, -1.32, -2.96, -4.62], "RPBE": [8.47, -1.54, -3.18, -4.84]}, "agreement": "The functionals agree on the sign at 300 °C, where they differ by up to 2.34 eV, or 103% of its mean size."}, "doses": [{"dose": "MoH2Cp2", "sum": "MoH2Cp2(g) + 1/2 N* → 1/2 Mo2N(s) + 2 CCHCHCC* + 4 H2(g)", "steps": [{"step": "MoH2Cp2(g) → MoH2Cp2*", "rev-vdW-DF2": [-3.89, 0.0, 3.7, 3.7, 3.7], "r²SCAN+rVV10": [-4.25, 0.0, 3.7, 3.7, 3.7], "optB88-vdW": [-3.81, 0.0, 3.7, 3.7, 3.7], "RPBE": [-1.31, 0.0, 3.7, 3.7, 3.7]}, {"step": "MoH2Cp2* → MoH2(Cp)* + (Cp)*", "rev-vdW-DF2": [-0.38, 0.12, 12.0, 12.2, 12.4], "r²SCAN+rVV10": [-0.38, 0.13, 11.9, 12.2, 12.4], "optB88-vdW": [-0.39, 0.04, 12.8, 12.9, 13.0], "RPBE": [-0.51, 0.01, 13.0, 13.1, 13.1], "bonds_at_the_saddle": "Mo–C 3.11 Å", "log10_prefactor": 13.3}, {"step": "MoH2(Cp)* → MoH(Cp)* + H*", "rev-vdW-DF2": [0.13, 0.38, 9.3, 10.0, 10.5], "r²SCAN+rVV10": [0.2, 0.38, 9.4, 10.0, 10.5], "optB88-vdW": [0.23, 0.38, 9.4, 10.0, 10.5], "RPBE": [0.27, 0.46, 8.5, 9.3, 9.9], "bonds_at_the_saddle": "Mo–H 3.20 Å", "log10_prefactor": 13.4}, {"step": "MoH(Cp)* → Mo(Cp)* + H*", "rev-vdW-DF2": [0.36, 0.63, 7.3, 8.5, 9.3], "r²SCAN+rVV10": [0.37, 0.65, 7.0, 8.3, 9.1], "optB88-vdW": [0.29, 0.53, 8.3, 9.3, 10.0], "RPBE": [0.09, 0.36, 10.2, 10.8, 11.3], "bonds_at_the_saddle": "Mo–H 2.90 Å", "log10_prefactor": 14.0}, {"step": "Mo(Cp)* → Mo(cyclo[CCHCHCHCH])* + H*", "rev-vdW-DF2": [-0.02, 0.64, 7.1, 8.0, 8.7], "r²SCAN+rVV10": [0.07, 0.78, 5.7, 6.8, 7.7], "optB88-vdW": [0.16, 0.81, 5.3, 6.5, 7.4], "RPBE": [0.46, 1.1, 2.2, 3.9, 5.2], "bonds_at_the_saddle": "C–H 1.60 Å", "log10_prefactor": 13.6}, {"step": "Mo(cyclo[CCHCHCHCH])* → Mo* + cyclo[CCHCHCHCH]*", "note": "Its top is the highest of several saddles.", "rev-vdW-DF2": [0.6, 1.57, -2.6, 0.3, 2.3], "r²SCAN+rVV10": [0.79, 1.66, -3.6, -0.6, 1.6], "optB88-vdW": [0.58, 1.44, -1.3, 1.3, 3.2], "RPBE": [1.02, 1.42, -1.1, 1.5, 3.4], "bonds_at_the_saddle": "Mo–C 2.12 Å", "log10_prefactor": 14.0}, {"step": "(Cp)* → cyclo[CCHCHCHCH]* + H*", "rev-vdW-DF2": [-0.19, 0.61, 7.8, 8.8, 9.4], "r²SCAN+rVV10": [-0.19, 0.64, 7.5, 8.5, 9.2], "optB88-vdW": [-0.14, 0.63, 7.6, 8.6, 9.3], "RPBE": [-0.14, 0.61, 7.7, 8.7, 9.4], "bonds_at_the_saddle": "C–H 1.72 Å", "log10_prefactor": 14.1}, {"step": "cyclo[CCHCHCHCH]* → cyclo[CCCHCHCH]* + H*", "times": "2", "rev-vdW-DF2": [-0.08, 0.56, 8.4, 9.2, 9.9], "r²SCAN+rVV10": [-0.05, 0.59, 8.1, 9.0, 9.7], "optB88-vdW": [-0.03, 0.58, 8.1, 9.1, 9.7], "RPBE": [-0.04, 0.56, 8.3, 9.2, 9.8], "bonds_at_the_saddle": "C–H 1.75 Å", "log10_prefactor": 14.2}, {"step": "cyclo[CCCHCHCH]* → CHCHCHCC*", "times": "2", "rev-vdW-DF2": [0.0, 1.26, 0.4, 2.7, 4.3], "r²SCAN+rVV10": [-0.08, 1.32, -0.3, 2.1, 3.8], "optB88-vdW": [0.01, 1.29, 0.1, 2.4, 4.0], "RPBE": [0.1, 1.26, 0.5, 2.7, 4.3], "bonds_at_the_saddle": "C–C 2.07 Å", "log10_prefactor": 13.8}, {"step": "CHCHCHCC* → CCHCHCC* + H*", "times": "2", "rev-vdW-DF2": [0.24, 0.97, 4.8, 6.4, 7.5], "r²SCAN+rVV10": [0.42, 1.11, 3.4, 5.2, 6.5], "optB88-vdW": [0.34, 1.03, 4.2, 5.9, 7.1], "RPBE": [0.29, 0.96, 4.9, 6.5, 7.6], "bonds_at_the_saddle": "C–H 1.47 Å", "log10_prefactor": 15.0}, {"step": "2 H* → H2*", "times": "4", "rev-vdW-DF2": [0.37, 0.56, 6.6, 7.8, 8.6], "r²SCAN+rVV10": [0.29, 0.45, 7.8, 8.8, 9.4], "optB88-vdW": [0.26, 0.44, 7.8, 8.8, 9.4], "RPBE": [0.26, 0.42, 8.0, 8.9, 9.6], "bonds_at_the_saddle": "H–H 1.35 Å", "log10_prefactor": 12.7}, {"step": "H2* → H2(g)", "times": "4", "rev-vdW-DF2": [0.58, 0.58, 9.6, 10.5, 11.2], "r²SCAN+rVV10": [0.69, 0.69, 8.4, 9.5, 10.3], "optB88-vdW": [0.55, 0.55, 9.9, 10.7, 11.3], "RPBE": [0.33, 0.33, 12.3, 12.7, 13.0], "log10_prefactor": 15.6}, {"step": "Mo* → Mo(s)", "reaction_energy_eV": {"rev-vdW-DF2": -2.04, "r²SCAN+rVV10": -2.27, "optB88-vdW": -1.96, "RPBE": -2.14}}, {"step": "2 Mo(s) + N* → Mo2N(s)", "times": "1/2", "reaction_energy_eV": {"rev-vdW-DF2": 0.17, "r²SCAN+rVV10": 0.2, "optB88-vdW": 0.15, "RPBE": 0.36}}]}, {"dose": "N2H4", "sum": "1/2 Mo2N(s) + 2 CCHCHCC* + 7/2 N2H4(g) → MoN(s) + 2 C2H2(g) + 6 HCN(g) + 4 H2(g) + 1/2 N*", "steps": [{"step": "CCHCHCC* → CHCHCC* + C*", "times": "2", "rev-vdW-DF2": [-0.51, 0.8, 4.2, 5.6, 6.6], "r²SCAN+rVV10": [-0.61, 0.77, 4.5, 5.9, 6.8], "optB88-vdW": [-0.43, 0.94, 2.7, 4.3, 5.5], "RPBE": [-0.31, 1.02, 1.8, 3.6, 4.9], "bonds_at_the_saddle": "C–C 1.87 Å", "log10_prefactor": 12.6}, {"step": "CHCHCC* → CHCHC* + C*", "times": "2", "rev-vdW-DF2": [-0.28, 1.24, -0.2, 2.0, 3.7], "r²SCAN+rVV10": [-0.17, 1.29, -0.7, 1.7, 3.3], "optB88-vdW": [-0.25, 1.32, -1.1, 1.4, 3.1], "RPBE": [-0.31, 1.32, -1.0, 1.4, 3.1], "bonds_at_the_saddle": "C–C 1.86 Å", "log10_prefactor": 13.0}, {"step": "N2H4(g) → N2H4*", "times": "7/2", "rev-vdW-DF2": [-1.81, 0.0, 5.2, 5.1, 5.1], "r²SCAN+rVV10": [-1.91, 0.0, 5.2, 5.1, 5.1], "optB88-vdW": [-1.79, 0.0, 5.2, 5.1, 5.1], "RPBE": [-0.84, 0.0, 5.2, 5.1, 5.1]}, {"step": "CHCHC* → C2H2* + C*", "times": "2", "rev-vdW-DF2": [-1.06, 0.61, 6.8, 7.8, 8.6], "r²SCAN+rVV10": [-1.07, 0.53, 7.6, 8.5, 9.2], "optB88-vdW": [-0.98, 0.75, 5.3, 6.6, 7.5], "RPBE": [-0.77, 0.68, 6.1, 7.2, 8.1], "bonds_at_the_saddle": "C–C 1.83 Å", "log10_prefactor": 13.2}, {"step": "N2H4* → 2 NH2*", "times": "7/2", "rev-vdW-DF2": [-2.21, 0.25, 11.4, 11.8, 12.1], "r²SCAN+rVV10": [-2.37, 0.31, 10.8, 11.2, 11.6], "optB88-vdW": [-2.28, 0.21, 11.9, 12.2, 12.4], "RPBE": [-2.16, 0.24, 11.6, 11.9, 12.2], "bonds_at_the_saddle": "N–N 1.76 Å", "log10_prefactor": 14.0}, {"step": "C2H2* → C2H2(g)", "times": "2", "rev-vdW-DF2": [2.76, 2.76, -12.7, -7.6, -4.1], "r²SCAN+rVV10": [2.93, 2.93, -14.6, -9.2, -5.4], "optB88-vdW": [2.66, 2.66, -11.6, -6.7, -3.3], "RPBE": [1.91, 1.91, -3.7, -0.2, 2.3], "log10_prefactor": 16.6}, {"step": "NH2* → NH* + H*", "times": "7", "rev-vdW-DF2": [-0.28, 1.1, 2.9, 4.7, 6.0], "r²SCAN+rVV10": [-0.14, 1.23, 1.5, 3.5, 5.0], "optB88-vdW": [-0.21, 1.15, 2.4, 4.3, 5.6], "RPBE": [-0.09, 1.25, 1.4, 3.4, 4.9], "bonds_at_the_saddle": "N–H 1.34 Å", "log10_prefactor": 14.4}, {"step": "NH* → H* + N*", "times": "7", "rev-vdW-DF2": [-0.07, 1.09, 2.9, 4.7, 6.0], "r²SCAN+rVV10": [-0.04, 1.09, 2.9, 4.7, 5.9], "optB88-vdW": [-0.01, 1.12, 2.5, 4.4, 5.7], "RPBE": [0.01, 1.11, 2.6, 4.5, 5.8], "bonds_at_the_saddle": "N–H 1.45 Å", "log10_prefactor": 14.3}, {"step": "Mo2N(s) + N* → 2 MoN(s)", "times": "1/2", "reaction_energy_eV": {"rev-vdW-DF2": 0.16, "r²SCAN+rVV10": 0.08, "optB88-vdW": 0.11, "RPBE": 0.35}}, {"step": "C* + N* → CN*", "times": "6", "rev-vdW-DF2": [0.98, 2.93, -18.0, -12.6, -8.7], "r²SCAN+rVV10": [0.88, 2.88, -17.5, -12.2, -8.4], "optB88-vdW": [0.94, 2.86, -17.3, -12.0, -8.3], "RPBE": [0.84, 2.73, -15.9, -10.8, -7.3], "bonds_at_the_saddle": "C–N 1.86 Å", "log10_prefactor": 13.2}, {"step": "CN* + H* → HCN*", "times": "6", "rev-vdW-DF2": [0.22, 0.49, 7.1, 8.1, 8.7], "r²SCAN+rVV10": [0.22, 0.46, 7.4, 8.3, 9.0], "optB88-vdW": [0.14, 0.46, 7.4, 8.3, 9.0], "RPBE": [0.16, 0.44, 7.6, 8.5, 9.1], "bonds_at_the_saddle": "C–H 1.55 Å", "log10_prefactor": 12.4}, {"step": "HCN* → HCN(g)", "times": "6", "rev-vdW-DF2": [2.39, 2.39, -8.5, -4.1, -1.0], "r²SCAN+rVV10": [2.56, 2.56, -10.2, -5.5, -2.2], "optB88-vdW": [2.3, 2.3, -7.4, -3.2, -0.3], "RPBE": [1.51, 1.51, 0.9, 3.7, 5.6], "log10_prefactor": 17.0}, {"step": "2 H* → H2*", "times": "4", "values": "as above"}, {"step": "H2* → H2(g)", "times": "4", "values": "as above"}]}]}, "competing_reactions": {"fastest_steps_of_each_reactant_and_ligand": {"MoH2Cp2*": [{"step": "MoH2Cp2* → MoH2(Cp)* + (Cp)*", "values": "as above"}, {"step": "MoH2Cp2* → MoHCp2* + H*", "rev-vdW-DF2": [0.23, 0.46, 9.0, 9.7, 10.3], "r²SCAN+rVV10": [0.29, 0.45, 9.1, 9.8, 10.4], "optB88-vdW": [0.29, 0.46, 8.9, 9.7, 10.3], "RPBE": [0.34, 0.52, 8.3, 9.2, 9.8], "bonds_at_the_saddle": "Mo–H 3.07 Å", "log10_prefactor": 13.8}, {"step": "MoH2Cp2* → MoH2(cyclo[CCHCHCHCH])(Cp)* + H*", "rev-vdW-DF2": [-0.25, 0.48, 8.7, 9.4, 9.9], "r²SCAN+rVV10": [-0.24, 0.53, 8.2, 9.0, 9.5], "optB88-vdW": [-0.23, 0.55, 8.0, 8.8, 9.3], "RPBE": [-0.18, 0.65, 7.0, 7.9, 8.6], "bonds_at_the_saddle": "C–H 1.53 Å", "log10_prefactor": 13.6}, {"step": "MoH2Cp2* → MoH2Cp2(g)", "rev-vdW-DF2": [3.89, 3.89, -23.7, -16.4, -11.2], "r²SCAN+rVV10": [4.25, 4.25, -27.6, -19.5, -13.9], "optB88-vdW": [3.81, 3.81, -23.0, -15.7, -10.7], "RPBE": [1.31, 1.31, 3.7, 6.3, 8.0], "log10_prefactor": 17.8}], "N2H4*": [{"step": "N2H4* → 2 NH2*", "values": "as above"}, {"step": "N2H4* → NH2NH* + H*", "rev-vdW-DF2": [-0.65, 0.57, 9.0, 9.7, 10.2], "r²SCAN+rVV10": [-0.67, 0.61, 8.6, 9.4, 10.0], "optB88-vdW": [-0.63, 0.61, 8.6, 9.4, 10.0], "RPBE": [-0.48, 0.67, 8.0, 8.9, 9.5], "bonds_at_the_saddle": "N–H 1.45 Å", "log10_prefactor": 14.7}, {"step": "N2H4* → N2H4(g)", "rev-vdW-DF2": [1.81, 1.81, -1.1, 2.0, 4.3], "r²SCAN+rVV10": [1.91, 1.91, -2.2, 1.2, 3.5], "optB88-vdW": [1.79, 1.79, -0.9, 2.2, 4.4], "RPBE": [0.84, 0.84, 9.3, 10.6, 11.6], "log10_prefactor": 18.0}], "(Cp)*": [{"step": "(Cp)* → cyclo[CCHCHCHCH]* + H*", "values": "as above"}]}, "the_precursor_alone": {"about": "One dose and purge of the precursor on the clean face at 400 °C, in rev-vdW-DF2's simulation.", "gases_given_off_less_taken_up_per_nm2": {"H2(g)": 7.8, "MoH2Cp2(g)": -1.9}, "left_on_each_nm2": {"N*": 5.0, "CCHCHCC*": 3.9}, "one_of_its_routes": "MoH2Cp2(g) → Mo(s) + 2 CCHCHCC* + 4 H2(g)", "steps": [{"step": "MoH2Cp2(g) → MoH2Cp2*", "values": "as above"}, {"step": "MoH2Cp2* → MoH2(Cp)* + (Cp)*", "values": "as above"}, {"step": "MoH2(Cp)* → MoH(Cp)* + H*", "values": "as above"}, {"step": "MoH(Cp)* → Mo(Cp)* + H*", "values": "as above"}, {"step": "Mo(Cp)* → Mo(cyclo[CCHCHCHCH])* + H*", "values": "as above"}, {"step": "Mo(cyclo[CCHCHCHCH])* → Mo* + cyclo[CCHCHCHCH]*", "values": "as above"}, {"step": "(Cp)* → cyclo[CCHCHCHCH]* + H*", "values": "as above"}, {"step": "cyclo[CCHCHCHCH]* → cyclo[CCCHCHCH]* + H*", "times": "2", "values": "as above"}, {"step": "cyclo[CCCHCHCH]* → CHCHCHCC*", "times": "2", "values": "as above"}, {"step": "CHCHCHCC* → CCHCHCC* + H*", "times": "2", "values": "as above"}, {"step": "2 H* → H2*", "times": "4", "values": "as above"}, {"step": "H2* → H2(g)", "times": "4", "values": "as above"}, {"step": "Mo* → Mo(s)", "values": "as above"}]}, "by_thermodynamics": {"about": "Each reactant's most favourable overall reaction by itself or with the film, whatever its rate, among the calculated solids and this network's gases, by rev-vdW-DF2's free energy at 300 °C.", "MoH2Cp2": {"reaction": "19 Mo2N(s) + MoH2Cp2(g) → 10 Mo2C(s) + 19 MoN(s) + 6 H2(g)", "electronic energy, and free energy at 200, 300 and 400 °C with each gas at 1 bar, in eV": {"rev-vdW-DF2": [-7.18, -10.01, -10.34, -10.67], "r²SCAN+rVV10": [-7.17, -10.0, -10.34, -10.66], "optB88-vdW": [-7.01, -9.84, -10.17, -10.5], "RPBE": [-4.32, -7.15, -7.49, -7.81]}, "agreement": "The functionals agree on the sign at 300 °C, where they differ by up to 2.85 eV, or 30% of its mean size."}, "N2H4": {"reaction": "2 Mo2N(s) + N2H4(g) → 4 MoN(s) + 2 H2(g)", "electronic energy, and free energy at 200, 300 and 400 °C with each gas at 1 bar, in eV": {"rev-vdW-DF2": [-2.5, -3.19, -3.23, -3.28], "r²SCAN+rVV10": [-2.53, -3.21, -3.26, -3.31], "optB88-vdW": [-2.67, -3.35, -3.4, -3.44], "RPBE": [-1.3, -1.98, -2.02, -2.07]}, "agreement": "The functionals agree on the sign at 300 °C, where they differ by up to 1.38 eV, or 46% of its mean size."}}, "decomposition_in_the_gas": {"method": "Single points in Gaussian bases in our DFT code, on PBE0-D3(BJ) structures, for the single steps that a search with the learned potential OrbMol-v2 found likeliest. Saddles have transition-state theory's rates, and bonds that break without one a ceiling, from rejoining at every collision. The rates are for 10 Pa of the vapour in 100 Pa of N2, and are forward ones alone, so less is lost where the products rejoin. Surfaces, chains and routes of several steps aren't counted, and can be far faster. Against 5 measured rates of silanes' and aluminium alkyls' eliminations at high pressure, the rates were off by a mean factor of 18.1 in ωB97M-V, 19.8 in PBE0-D3(BJ) and 86.0 in r²SCAN-D4. As free-energy barriers, in ωB97M-V, 8 differences between them of over 0.2 eV (0.68 on average) were 29% off, and 100% had the right sign. So ωB97M-V missed our pass mark (tenfold, with differences under 50% off and 85% right in sign). No transition metal's rate was checked, nor the slowing at low pressure. These rates aren't in the simulation.", "MoH2Cp2": {"fastest_at_400_°C": "MoH2Cp2 → MoCp2 + H2", "doubts": ["Some of these results are doubtful; see the notes after them."], "log10 of a ceiling on the calculated channels' forward rate per second at 200, 300 and 400 °C": {"ωB97M-V": [-1.3, 1.6, 3.7], "PBE0-D3(BJ)": [-1.9, 1.2, 3.3], "r²SCAN-D4": [-2.4, 0.8, 3.0], "ωB97M(2)": [-4.0, -0.6, 1.8]}, "notes_on_the_results": {"doubts": ["The fastest channel, MoH2Cp2 → MoCp2 + H2, needs a change of spin, so its real rate may be lower by many powers of ten.", "CCSD(T)'s barrier of MoH2Cp2 → MoCp2 + H2 isn't given, as its restricted orbitals can't hold opposed spins."]}}, "N2H4": {"fastest_at_400_°C": "N2H4 → 2 NH2", "doubts": ["The total lacks N2H4 → NHNH + H2, which has no rate but may be faster."], "log10 of a ceiling on the calculated channels' forward rate per second at 200, 300 and 400 °C": {"ωB97M-V": [-16.7, -11.6, -8.0], "PBE0-D3(BJ)": [-16.1, -11.1, -7.6], "r²SCAN-D4": [-13.5, -9.0, -5.9], "ωB97M(2)": [-16.8, -11.7, -8.1], "CCSD(T)": [-15.6, -10.7, -7.3]}}}}, "simulated_growth": {"about": "Simulated every 25 °C. Growth is the metal's atoms a nm² in the last cycle, and counts from 0.15. It's unlimited, as in chemical vapour deposition, if it's over 30 or if a dose of the precursor by itself still deposits over a quarter as much after 200 to 1,900 s of it, on the shared steps, which lack any traps or routes that this cycle's add. That deposit may then still be changing, by tenfold or more. What one reactant deposits otherwise is named at about that share, and etching is a net loss of the metal. Such rates assume an endless supply of gas. Self-limited growth needn't be saturated, since the cycle may clear the residues that stop a reactant by itself. A window is where growth is self-limited, the metal's share of the deposit is within 9 at.% of the film's, the precursor doesn't go on depositing with its residues, and no foreign solid is named. One is named only if it's favoured at the end of every dose (in unlimited growth, of the precursor's), among the elements and the incomplete set of compounds, nearly all binary, that were calculated. The face also has to hold over one atom a nm² of each of its foreign elements, even if only in whole ligands, so a solid may be favoured within a window too. Of several, the one that gains most for each of its atoms is named, though another may be more stable. Where the cycles swing, and no solid passes that test in all of them, one that passes it in over half of them is named. Wherever growth passed those tests as self-limited, up to five cycles were also run with the precursor's dose 100 times as long, and likewise with that of any co-reactant with Al or Zn. The precursor's part of a deposit is its metal, and that co-reactant's is all the rest. Unless that part was then under 4.5 atoms a nm², or under 7.5 times the usual growth, whole runs followed with the dose 10 and 100 times as long, and one that swings gives its mean. A rise from one length to the next is steep if each usual dose's length adds over 0.15 atoms a nm², and over a quarter of the usual growth. Growth doesn't count as self-limited where that part passes 45 atoms a nm² (80 for the precursor on a metal, with a co-reactant of Si or B, or with one of Al or Zn where the precursor alone deposits under 0.15) with or after a steep rise, even if it then levels off. Where the hundredfold dose gave under 45, but over 13.5 and over 22.5 times the usual growth, a dose 1,000 times as long was run too, which counts only if its own rise is steep. All those runs start from the clean face, which a longer dose can poison sooner, so a rise can be missed. The amounts are given up to 400 °C, and not for the further runs. All four functionals put every checked deposition from a halide, a carbonyl or RuO4 too far uphill, by about half of its enthalpy's mean size, so a lack of growth, or etching, may be false even where they agree.", "doubt": "On a nitride the model has only some of the states through which a real cycle may run, and the metal has to lose its halogens and organic ligands before it joins the film. That can decide the outcome, so a lack of growth may be false. In rev-vdW-DF2 a deposit of another composition grows at 575 to 650 °C, which doesn't count as the film. At 575 °C the solids gain 0.99 N for each Mo. As the precursor lands, a ligand already lets go of much of its hold on the metal, so its binding includes that, and its first barriers aren't those of the whole molecule. Whether a search finds such a form is partly chance, and can make similar precursors' binding differ by over 2 eV. The precursor's carbon has no sink in the model's main runs, so any that stays shuts the face, and limits the growth by assumption. A lack of deposition by the precursor alone, or a window's upper end, is therefore no sign that it's stable. In the other limit, if its carbon can also become graphite with no barrier, which may be too easy, the precursor alone first goes on depositing at 300 °C in rev-vdW-DF2. Only bare C atoms and chains become graphite, so any other fragments can jam the face, and delay that by over 100 K. Near or below the simulated amounts of C* and N*, DFT's layers rebuild the face or react, so their saturation is unsure, and a real face may go on reacting.", "rev-vdW-DF2": {"outcomes": {"50 to 550 °C": "no growth of Mo2N, with solid C favoured", "575 to 600 °C": "self-limited growth, off the film's composition, with solid C favoured", "625 to 650 °C": "self-limited growth, off the film's composition"}, "°C": [100, 150, 200, 250, 300, 350, 400], "Mo in a cycle": [0, 0, 0, 0, 0, 0, 0], "N in a cycle": [0, 0, 0, 0, 0, 0, 0], "Mo from the precursor alone, with no sink for its carbon": [0, 0, 0.02, 0, 0, 0, 0], "Mo from the precursor alone, if its residues can form solids, and its carbon graphite, with no barrier": [0, 0, 0.022, 0, 2.1, 2.3, 5.0], "C left in broken ligands by its first dose": [17, 19, 20, 20, 20, 20, 19], "at_400_°C_where_the_cycles_give_no_growth": {"left_on_each_nm2": {"N*": 11, "CCHCHCC*": 3.7, "C*": 0.2}}}, "r²SCAN+rVV10": {"outcomes": {"50 °C": "no growth of Mo2N, with solid MoC favoured", "75 to 550 °C": "no growth of Mo2N, with solid C favoured", "575 °C": "self-limited growth, off the film's composition, with solid C favoured", "600 to 650 °C": "self-limited growth, off the film's composition"}, "°C": [100, 150, 200, 250, 300, 350, 400], "Mo in a cycle": [0, 0, 0, 0, 0, 0, 0], "N in a cycle": [0, 0, 0, 0, 0, 0, 0], "Mo from the precursor alone, with no sink for its carbon": [0, 0, 0, 0.015, 0, 0, 0], "Mo from the precursor alone, if its residues can form solids, and its carbon graphite, with no barrier": [0, 0, 0, 0.016, 0.62, 2.2, 3.7], "where_the_layer_swings_from_cycle_to_cycle_so_that_the_last_ones'_mean_is_given": "575 to 600 °C", "C left in broken ligands by its first dose": [11, 18, 19, 20, 20, 20, 20], "at_400_°C_where_the_cycles_give_no_growth": {"left_on_each_nm2": {"N*": 11, "CCHCHCC*": 3.5, "C*": 0.4}, "most_limiting_step": "N2H4* → NH2NH* + H*, in the dose and purge of N2H4. Its barrier on the bare face is 0.61 eV. Made ten times faster both ways, it raises the growth a few cycles later from 1.7e-05 to 0.00012, the most of 38 tried that pile up no residue. Over the last 20 of 200 more cycles the mean growth is 0.00016 with that haste, and 2.7e-05 without."}}, "optB88-vdW": {"outcomes": {"50 to 550 °C": "no growth of Mo2N, with solid C favoured", "575 °C": "self-limited growth, off the film's composition, with solid C favoured", "600 to 650 °C": "self-limited growth, off the film's composition"}, "°C": [100, 150, 200, 250, 300, 350, 400], "Mo in a cycle": [0, 0, 0, 0, 0, 0, 0], "N in a cycle": [0, 0, 0, 0, 0, 0, 0], "Mo from the precursor alone, with no sink for its carbon": [0, 0.0091, 0, 0, 0, 0, 0], "Mo from the precursor alone, if its residues can form solids, and its carbon graphite, with no barrier": [0, 0.0091, 0, 0, 1.1, 2.1, 3.0], "where_the_layer_swings_from_cycle_to_cycle_so_that_the_last_ones'_mean_is_given": "600 °C", "C left in broken ligands by its first dose": [19, 19, 20, 20, 19, 19, 19], "at_400_°C_where_the_cycles_give_no_growth": {"left_on_each_nm2": {"N*": 11, "CCHCHCC*": 3.8}}}, "RPBE": {"outcomes": {"50 to 525 °C": "no growth of Mo2N, with solid C favoured", "550 °C": "no growth of Mo2N, with solid C favoured; a dose converts or removes nearly all of the main solid within reach, so the amounts may depend on that assumed depth", "575 °C": "no growth of Mo2N, with solid Mo2C favoured; a dose converts or removes nearly all of the main solid within reach, so the amounts may depend on that assumed depth", "600 °C": "self-limited growth, off the film's composition", "625 to 650 °C": "self-limited growth, off the film's composition; a dose converts or removes nearly all of the main solid within reach, so the amounts may depend on that assumed depth"}, "°C": [100, 150, 200, 250, 300, 350, 400], "Mo in a cycle": [0, 0, 0, 0, 0, 0, 0], "N in a cycle": [0, 0, 0, 0, 0, 0, 0], "Mo from the precursor alone, with no sink for its carbon": [0, 0.011, 0, 0, 0, 0, 0], "Mo from the precursor alone, if its residues can form solids, and its carbon graphite, with no barrier": [0, 0.013, 0, 0.14, 2.5, 11, 110], "still_changing_in_the_last_cycle": "475 to 500 °C", "C left in broken ligands by its first dose": [11, 14, 16, 15, 14, 14, 13], "at_400_°C_where_the_cycles_give_no_growth": {"left_on_each_nm2": {"N*": 11, "C*": 6.7, "CCHCHCC*": 0.38}, "most_limiting_step": "None was confirmed. Making CHC* + H* → C2H2* ten times faster both ways raises the growth a few cycles later from -3.4e-08 to 4.5e-07, the most of 32 tried that pile up no residue, but that gain fades. Over the last 20 of 200 more cycles the mean growth is -2e-08 with that haste, and about 0 without. No other step was followed so long."}}, "rev-vdW-DF2, if every adsorbate crowds every other": {"50 to 175 °C": "no growth of Mo2N, with solid C favoured", "200 to 225 °C": "no growth of Mo2N", "250 to 450 °C": "no growth of Mo2N, with solid C favoured", "475 to 550 °C": "self-limited growth, off the film's composition, with solid C favoured", "575 to 650 °C": "self-limited growth, off the film's composition"}}, "one_simulated_cycle": {"about": "Cycle 14 of rev-vdW-DF2's simulation at 575 °C, on each nm². Only the largest amounts are given.", "doses": [{"dose": "MoH2Cp2", "gases_given_off_less_taken_up": {"H2(g)": 1.5, "MoH2Cp2(g)": -0.37, "N2(g)": 0.041, "C2H2(g)": 0.018}, "left_after_its_purge": {"C*": 6.2, "N*": 5.6, "CCHCHCC*": 0.82, "C2*": 0.25}, "change_in_solids": {"MoN(s)": -0.49, "Mo2N(s)": 0.42, "Mo(s)": 0.021}}, {"dose": "N2H4", "gases_given_off_less_taken_up": {"H2(g)": 3800, "N2H4(g)": -1900, "N2(g)": 1900, "HCN(g)": 2.2, "NH3(g)": 1.7, "C2H2(g)": 0.74, "NHNH(g)": 0.13}, "left_after_its_purge": {"C*": 6.2, "N*": 5.7, "C2*": 0.25, "CCHCHCC*": 0.082}, "change_in_solids": {"MoN(s)": 0.85, "Mo2N(s)": -0.41, "Mo(s)": -0.021}}]}, "simulated_window_up_to_400_°C": {"rev-vdW-DF2": "none", "r²SCAN+rVV10": "none", "optB88-vdW": "none", "RPBE": "none", "agreement": "No functional has one.", "rev-vdW-DF2, if every adsorbate crowds every other": "none"}}